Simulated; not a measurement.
{"series": "AlH3Br* → AlH2Br* + H*, on the clean faces of conductors", "what_changes": "the face", "about": "These values are gathered from the members' own records, and the series may have further members that aren't given here. A pair of members is compared in the methods that have both. The methods disagree on it if two put it in opposite orders, each by more than any stated margin, and it's otherwise too close to tell if one is within that margin. Signs are counted likewise. A percentage is null where the mean size is within the margin. Agreement between methods doesn't show that they're right.", "quantities": [{"quantity": "the reaction's energy, in eV", "methods_and_checks": ["Plane-wave PAW DFT. rev-vdW-DF2 made the structures and vibrations, from starts that learned potentials proposed, and r²SCAN+rVV10, optB88-vdW and RPBE are single points on those structures. optB88-vdW is close kin to rev-vdW-DF2, so their agreement shows little, and RPBE has no dispersion, so it binds large fragments too weakly. A star marks what is adsorbed. Each fragment is alone in its cell on a clean face, where a film that grows is crowded and rough. Energies are electronic, with no zero-point energy unless they say so. Against 9 binding energies of H, O and small molecules on Ru, Rh and Ir, derived from measurements, the mean absolute error was 0.33 eV (29% of the mean size) in rev-vdW-DF2, 0.49 (43%) in r²SCAN+rVV10, 0.33 (29%) in optB88-vdW and 0.29 (25%) in RPBE. In rev-vdW-DF2, all of them were too strong. RPBE's error is mostly that of NH₃ and two alkanes, which it binds too weakly or not at all. In rev-vdW-DF2, 7 differences between them of over 0.2 eV (0.61 on average) were 25% off, and 100% had the right sign. So rev-vdW-DF2 missed our pass mark (0.2 eV and 25%, with differences under 50% off and 85% right in sign). Trends between faces are barely tested. No measured case had a halogen, a precursor or a large ligand, or was on Mo or a compound. In all 26 whole reactions that were checked against tabulated enthalpies (of metal halides, carbonyls and RuO₄), all four methods put the way from the gaseous precursor to the film too far uphill, by a mean 1.6 to 1.9 eV a molecule (47% to 57% of the mean size). Their spread doesn't show this error, and how it's shared among the steps is unknown."], "members": [{"member": "Al₃Sc(111)", "rev-vdW-DF2": -0.45, "r²SCAN+rVV10": -0.57, "optB88-vdW": -0.41, "RPBE": -0.4}, {"member": "Al₃Ta(110)", "rev-vdW-DF2": 0.14, "r²SCAN+rVV10": 0.12, "optB88-vdW": 0.12, "RPBE": 0.05}, {"member": "Al₃Ti(110)", "rev-vdW-DF2": -0.1, "r²SCAN+rVV10": -0.11, "optB88-vdW": -0.1, "RPBE": -0.12}, {"member": "D0₂₃-ZrAl₃(110)", "rev-vdW-DF2": -0.27, "r²SCAN+rVV10": -0.3, "optB88-vdW": -0.28, "RPBE": -0.34}, {"member": "Mo(110)", "note": "AlH3Br* is 0.43 eV higher in rev-vdW-DF2 in the lowest pose found with no bond past the usual limit.", "rev-vdW-DF2": -0.13, "r²SCAN+rVV10": -0.14, "optB88-vdW": -0.18, "RPBE": -0.46}, {"member": "W(110)", "rev-vdW-DF2": -0.23, "r²SCAN+rVV10": -0.3, "optB88-vdW": -0.19, "RPBE": -0.25}, {"member": "γ-TiAl(110)", "note": "AlH3Br* is 0.11 eV higher in rev-vdW-DF2 in the lowest pose found with no bond past the usual limit. AlH2Br* is 0.13 eV higher in rev-vdW-DF2 in the lowest pose found with no bond past the usual limit.", "rev-vdW-DF2": -0.3, "r²SCAN+rVV10": -0.32, "optB88-vdW": -0.25, "RPBE": -0.22}], "agreement": {"margin": 0.05, "all methods but RPBE": {"on_each_member's_sign": {"agree": 7, "disagree": 0}, "on_each_pair's_order": {"agree": 16, "disagree": 0, "too_close_to_tell": 5}}, "all methods": {"on_each_member's_sign": {"agree": 6, "disagree": 0, "too_close_to_tell": 1}, "on_each_pair's_order": {"agree": 13, "disagree": 4, "too_close_to_tell": 4}}, "r²SCAN+rVV10 against rev-vdW-DF2": {"on_each_member's_sign": {"agree": 7, "disagree": 0}, "on_each_pair's_order": {"agree": 17, "disagree": 0, "too_close_to_tell": 4}, "mean_difference": -0.04, "mean_absolute_difference_as_percent_of_the_mean_size": 17.3, "mean_absolute_difference_in_changes_between_members_as_percent_of_their_mean_size": 19.9}, "optB88-vdW against rev-vdW-DF2": {"on_each_member's_sign": {"agree": 7, "disagree": 0}, "on_each_pair's_order": {"agree": 17, "disagree": 0, "too_close_to_tell": 4}, "mean_difference": 0.00714, "mean_absolute_difference_as_percent_of_the_mean_size": 13.0, "mean_absolute_difference_in_changes_between_members_as_percent_of_their_mean_size": 20.3}, "RPBE against rev-vdW-DF2": {"on_each_member's_sign": {"agree": 6, "disagree": 0, "too_close_to_tell": 1}, "on_each_pair's_order": {"agree": 13, "disagree": 4, "too_close_to_tell": 4}, "mean_difference": -0.0571, "mean_absolute_difference_as_percent_of_the_mean_size": 40.7, "mean_absolute_difference_in_changes_between_members_as_percent_of_their_mean_size": 67.5}}}, {"quantity": "the barrier, as the rise from the reactants to the highest of them, the top and the products, in eV", "methods_and_checks": ["Plane-wave PAW DFT. rev-vdW-DF2 made the structures and vibrations, from starts that learned potentials proposed, and r²SCAN+rVV10, optB88-vdW and RPBE are single points on those structures. optB88-vdW is close kin to rev-vdW-DF2, so their agreement shows little, and RPBE has no dispersion, so it binds large fragments too weakly. A star marks what is adsorbed. Each fragment is alone in its cell on a clean face, where a film that grows is crowded and rough. Energies are electronic, with no zero-point energy unless they say so. Against 15 barriers of small molecules on Ru, Rh, Ir and NiAl, derived from measurements (three are those of functionals that match molecular beams, one of them RPBE), the mean absolute error was 0.41 eV (46% of the mean size) in rev-vdW-DF2, 0.50 (55%) in r²SCAN+rVV10, 0.35 (39%) in optB88-vdW and 0.16 (18%) in RPBE. On average rev-vdW-DF2 put the 7 from the gas 0.56 eV (77%) too low, the 5 splittings on the surface 0.29 eV (31%) too low and the 3 recombinations 0.28 eV (22%) too high. In rev-vdW-DF2, 29 differences between them of over 0.2 eV (0.87 on average) were 58% off, and 86% had the right sign. So rev-vdW-DF2 missed our pass mark (0.2 eV and 25%, with differences under 50% off and 85% right in sign). RPBE met it. Trends between faces are barely tested. No measured case had a halogen, a precursor or a large ligand, or was on Mo or a silicide. In all 26 whole reactions that were checked against tabulated enthalpies (of metal halides, carbonyls and RuO₄), all four methods put the way from the gaseous precursor to the film too far uphill, by a mean 1.6 to 1.9 eV a molecule (47% to 57% of the mean size). Their spread doesn't show this error, and how it's shared among the steps is unknown."], "members": [{"member": "Al₃Sc(111)", "note": "The saddle's mode hardly changes the reacting Al–H distance, so it's mainly another motion, such as a turn, a slide or an approach to the slab. On a rigid slab the saddle has no imaginary mode, so its lowest one is left out of the rates.", "rev-vdW-DF2": 0.01, "r²SCAN+rVV10": 0.0, "optB88-vdW": 0.05, "RPBE": 0.0}, {"member": "Al₃Ta(110)", "rev-vdW-DF2": 0.23, "r²SCAN+rVV10": 0.24, "optB88-vdW": 0.22, "RPBE": 0.19}, {"member": "Al₃Ti(110)", "rev-vdW-DF2": 0.1, "r²SCAN+rVV10": 0.13, "optB88-vdW": 0.11, "RPBE": 0.14}, {"member": "D0₂₃-ZrAl₃(110)", "rev-vdW-DF2": 0.07, "r²SCAN+rVV10": 0.09, "optB88-vdW": 0.06, "RPBE": 0.06}, {"member": "Mo(110)", "note": "The Al–H distance is already 2.16 Å in the minimum before this saddle, as such a bond is stretched in the reactant too. AlH3Br* is 0.43 eV higher in rev-vdW-DF2 in the lowest pose found with no bond past the usual limit.", "rev-vdW-DF2": 0.06, "r²SCAN+rVV10": 0.08, "optB88-vdW": 0.06, "RPBE": 0.06}, {"member": "W(110)", "rev-vdW-DF2": 0.05, "r²SCAN+rVV10": 0.03, "optB88-vdW": 0.06, "RPBE": 0.04}, {"member": "γ-TiAl(110)", "note": "AlH3Br* is 0.11 eV higher in rev-vdW-DF2 in the lowest pose found with no bond past the usual limit. AlH2Br* is 0.13 eV higher in rev-vdW-DF2 in the lowest pose found with no bond past the usual limit.", "rev-vdW-DF2": 0.13, "r²SCAN+rVV10": 0.13, "optB88-vdW": 0.18, "RPBE": 0.2}], "agreement": {"margin": 0.05, "all methods but RPBE": {"on_each_member's_sign": {"agree": 5, "disagree": 0, "too_close_to_tell": 2}, "on_each_pair's_order": {"agree": 8, "disagree": 0, "too_close_to_tell": 13}}, "all methods": {"on_each_member's_sign": {"agree": 5, "disagree": 0, "too_close_to_tell": 2}, "on_each_pair's_order": {"agree": 7, "disagree": 0, "too_close_to_tell": 14}}, "r²SCAN+rVV10 against rev-vdW-DF2": {"on_each_member's_sign": {"agree": 5, "disagree": 0, "too_close_to_tell": 2}, "on_each_pair's_order": {"agree": 10, "disagree": 0, "too_close_to_tell": 11}, "mean_difference": 0.00714, "mean_absolute_difference_as_percent_of_the_mean_size": 16.9, "mean_absolute_difference_in_changes_between_members_as_percent_of_their_mean_size": 26.7}, "optB88-vdW against rev-vdW-DF2": {"on_each_member's_sign": {"agree": 5, "disagree": 0, "too_close_to_tell": 2}, "on_each_pair's_order": {"agree": 10, "disagree": 0, "too_close_to_tell": 11}, "mean_difference": 0.0129, "mean_absolute_difference_as_percent_of_the_mean_size": 20.0, "mean_absolute_difference_in_changes_between_members_as_percent_of_their_mean_size": 33.7}, "RPBE against rev-vdW-DF2": {"on_each_member's_sign": {"agree": 5, "disagree": 0, "too_close_to_tell": 2}, "on_each_pair's_order": {"agree": 10, "disagree": 0, "too_close_to_tell": 11}, "mean_difference": 0.00571, "mean_absolute_difference_as_percent_of_the_mean_size": 27.7, "mean_absolute_difference_in_changes_between_members_as_percent_of_their_mean_size": 51.2}}}]}